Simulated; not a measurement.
{"series": "cyclo[CCHCHCHCHCH]* → cyclo[CCCHCHCHCH]* + H* on CsCl-type RuSi(110)", "what_changes": "the layer that covers the face", "about": "These values are gathered from the members' own records, and the series may have further members that aren't given here. A pair of members is compared in the methods that have both. The methods disagree on it if two put it in opposite orders, each by more than any stated margin, and it's otherwise too close to tell if one is within that margin. Signs are counted likewise. A percentage is null where the mean size is within the margin. Agreement between methods doesn't show that they're right.", "quantities": [{"quantity": "the top above the reactants, in eV", "methods_and_checks": ["Plane-wave PAW DFT. rev-vdW-DF2 made the structures and vibrations, from starts that learned potentials proposed, and r²SCAN+rVV10, optB88-vdW and RPBE are single points on those structures. optB88-vdW is close kin to rev-vdW-DF2, so their agreement shows little. RPBE has no dispersion, so it binds large fragments too weakly, to the slab and to each other. A star marks what is adsorbed. Energies are electronic, with no zero-point energy unless they say so. PET-MAD ran with D3 dispersion. A covered cell keeps its whole layer, and no barrier to getting through that is counted. Against 15 barriers of small molecules on Ru, Rh, Ir and NiAl, derived from measurements (three are those of functionals that match molecular beams, one of them RPBE), the mean absolute error was 0.41 eV (46% of the mean size) in rev-vdW-DF2, 0.50 (55%) in r²SCAN+rVV10, 0.35 (39%) in optB88-vdW and 0.16 (18%) in RPBE. On average rev-vdW-DF2 put the 7 from the gas 0.56 eV (77%) too low, the 5 splittings on the surface 0.29 eV (31%) too low and the 3 recombinations 0.28 eV (22%) too high. In rev-vdW-DF2, 29 differences between them of over 0.2 eV (0.87 on average) were 58% off, and 86% had the right sign. So rev-vdW-DF2 missed our pass mark (0.2 eV and 25%, with differences under 50% off and 85% right in sign). RPBE met it. Trends between faces are barely tested. No measured case had a halogen, a precursor or a large ligand, or was on Mo or a silicide. That check is of clean faces. Among spectators only two values were checked, water's binding among O on Ru and CO's barrier to burning among O on Rh (with 0.44 of a layer, against the measured 0.5), and the mean absolute error was 0.18 eV (20% of the mean size) in rev-vdW-DF2, 0.33 (37%) in r²SCAN+rVV10, 0.18 (21%) in optB88-vdW and 0.27 (30%) in RPBE. These are too few for a pass."], "members": [{"member": "none", "rev-vdW-DF2": 0.93, "r²SCAN+rVV10": 1.01, "optB88-vdW": 0.96, "RPBE": 0.74}, {"member": "Si*, 12 in the cell, or 12.3 a nm²", "note": "Its own record lists doubts.", "rev-vdW-DF2": 0.96, "r²SCAN+rVV10": 0.99, "optB88-vdW": 1.06, "RPBE": 0.93}], "agreement": {"margin": 0.05, "all methods but RPBE": {"on_each_member's_sign": {"agree": 2, "disagree": 0}, "on_each_pair's_order": {"agree": 0, "disagree": 0, "too_close_to_tell": 1}}, "all methods": {"on_each_member's_sign": {"agree": 2, "disagree": 0}, "on_each_pair's_order": {"agree": 0, "disagree": 0, "too_close_to_tell": 1}}, "r²SCAN+rVV10 against rev-vdW-DF2": {"on_each_member's_sign": {"agree": 2, "disagree": 0}, "on_each_pair's_order": {"agree": 0, "disagree": 0, "too_close_to_tell": 1}, "mean_difference": 0.055, "mean_absolute_difference_as_percent_of_the_mean_size": 5.8, "mean_absolute_difference_in_changes_between_members_as_percent_of_their_mean_size": null}, "optB88-vdW against rev-vdW-DF2": {"on_each_member's_sign": {"agree": 2, "disagree": 0}, "on_each_pair's_order": {"agree": 0, "disagree": 0, "too_close_to_tell": 1}, "mean_difference": 0.065, "mean_absolute_difference_as_percent_of_the_mean_size": 6.9, "mean_absolute_difference_in_changes_between_members_as_percent_of_their_mean_size": null}, "RPBE against rev-vdW-DF2": {"on_each_member's_sign": {"agree": 2, "disagree": 0}, "on_each_pair's_order": {"agree": 0, "disagree": 0, "too_close_to_tell": 1}, "mean_difference": -0.11, "mean_absolute_difference_as_percent_of_the_mean_size": 11.6, "mean_absolute_difference_in_changes_between_members_as_percent_of_their_mean_size": null}}}]}